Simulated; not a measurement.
{"formula": "Ba2NdCu2NbO8", "space_group": "P4/mmm", "property": "magnetic ground state among collinear orders", "method": {"name": "r²SCAN+U (U = 3 eV on Cu)", "program": "our DFT code", "known_error": "It can choose the wrong order, or give one to a crystal that really has none, and on three antiferromagnets of divalent Cu in our tests, r²SCAN with a U made the strongest coupling 1.3 to 1.9 times the measured one. Its competing phases and elements may have used one too. Put on one zero, their energies agreed within 0.13 meV per atom in nine of ten, but about one magnetic run in fifty ended in another state."}, "notes": ["The moments are spins alone, and a site's is that within a sphere whose radius is about 0.4 of its atom's shortest bond.", "Nd is calculated as trivalent, with its 4f electrons held in the core, so their moment and levels are left out. Its PAW file is pslibrary's, regenerated with an added f projector that was set by agreement with VASP.", "In our tests on ten oxides and oxychlorides of divalent Cu, the gap in r²SCAN with a U missed measured ones by 0.4 eV on average, and was from 1.0 too narrow to 0.4 too wide."], "caution": "Some of these results are doubtful; see the notes after them.", "values": {"magnetic_order_without_4f_moments": "antiferromagnetic", "kind_of_order_is_decided_in_this_method": true, "net_moment_without_4f_moments_μB_per_formula_unit": 0.0, "site_moments_without_4f_moments_μB": {"Cu": [0.6, -0.6]}, "list_of_orders": [{"order": "the ground state's order (spins opposed in all of the Cu–Cu pairs at 3.46 Å, all at 3.97 Å and all at 8.52 Å)", "energy_meV_per_magnetic_atom": -159}, {"order": "spins opposed in all of the Cu–Cu pairs at 3.46 Å, all at 3.97 Å and none at 8.52 Å", "energy_meV_per_magnetic_atom": -159}, {"order": "spins opposed in none of the Cu–Cu pairs at 3.46 Å, all at 3.97 Å and all at 8.52 Å", "energy_meV_per_magnetic_atom": -156}, {"order": "spins opposed in none of the Cu–Cu pairs at 3.46 Å, all at 3.97 Å and none at 8.52 Å", "energy_meV_per_magnetic_atom": -156}, {"order": "parallel spins", "energy_meV_per_magnetic_atom": 0}]}, "structure": {"cell": {"a": 3.968, "c": 11.973}, "sites": [["Ba", "2g", 0, 0, 0.3047], ["Nd", "1a", 0, 0, 0], ["Cu", "2h", 0.5, 0.5, 0.1426], ["Nb", "1d", 0.5, 0.5, 0.5], ["O", "2e", 0, 0.5, 0.5], ["O", "2h", 0.5, 0.5, 0.3363], ["O", "4i", 0, 0.5, 0.1265]], "relaxed_in": "r²SCAN+U (U = 3 eV on Cu)", "starting_structure": "a calculated one from the Materials Project"}, "ground_state": {"method": "r²SCAN+U", "program": "our DFT code", "energy_above_hull_meV_per_atom": 0}, "notes_on_the_results": {"notes": ["By their coarse meshes of k-points, the list's energies can be several meV off.", "Spins are opposed in all of the Cu–Cu pairs at 3.42 Å and in all at 3.97 Å. The spins form (112) layers 1.1 to 1.4 Å apart, two up and two down. The pairs that O bridges at over 140° are Cu–O–Cu at 3.97 Å (169°), all opposed.", "This is the lowest state found from 13 collinear starts. The list's distances and energies, per Cu, are from rougher runs with fewer k-points, on the structure relaxed from parallel spins. With the two compared states relaxed and with the full k-points, this state lies 163 meV per Cu below parallel spins. The list leaves out further states, from −87 up. In the list, the state at 0 is a metal.", "The electrons with a U may settle in several states, and this is the lowest that a search found in this cell."]}}